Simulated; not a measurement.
{"formula": "Y4Ni2C5", "space_group": "Pmm2", "property": "Bader charges", "method": {"name": "r²SCAN, with Bader's analysis of the density", "program": "our DFT code", "known_error": "In our tests on over 100 crystals, our DFT code's and VASP's mean charges of an element differed by 0.01 e in the median, and by about 0.3 e at most, in perchlorates, where our DFT code's match a calculation with all the electrons."}, "notes": ["Sites are numbered by element in the order of the structure's list, and are given only where an element's atoms differ by 0.05 e or more.", "A Bader charge is not an oxidation state: in a salt it's usually smaller, and in an alloy it also counts how the atoms share the space.", "Our own script averages the atoms' charges, and gives any maximum of the density on a bond between two like atoms of a non-metal or metalloid to those atoms.", "Electrons between the atoms, as in an electride, count as an atom's unless the density has a maximum there."], "values": {"mean_charges_e": {"Y": 1.78, "Ni": -0.29, "C": -1.31}, "charges_of_unlike_sites_e": {"C1": -2.21, "C2": -0.99, "C3": -1.18}, "mean_basin_volumes_Å3": {"Y": 14.1, "Ni": 14.8, "C": 14.0}}, "structure": {"cell": {"a": 3.647, "b": 11.623, "c": 3.682}, "sites": [["Y", "1a", 0, 0, 0], ["Y", "1d", 0.5, 0.5, 0.2069], ["Y", "2g", 0, 0.2955, 0.7036], ["Ni", "2h", 0.5, 0.1161, 0.509], ["C", "1b", 0, 0.5, 0.7117], ["C", "2h", 0.5, 0.1663, 0.0107], ["C", "2h", 0.5, 0.2679, 0.2074]], "relaxed_in": "r²SCAN", "starting_structure": "a calculated one, made by putting other elements into a structure from the Materials Project or the Crystallography Open Database and relaxing it with the learned potential PET-OMat"}, "ground_state": {"method": "r²SCAN", "program": "our DFT code", "energy_above_hull_meV_per_atom": 0, "magnetic_order": "none"}, "run_times": {"this_property": ["Our DFT code, r²SCAN single point with Bader charges (11 atoms, 540 k-points): 49 s on 4 vCPUs (AMD EPYC)."]}}